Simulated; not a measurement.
{"material": "amorphous Hf₈₀Si₁₅Al₅ oxide", "family": "amorphous high-κ oxides", "design": {"base": "Hf", "second": "Al", "second_percent": 5, "third": "Si", "third_percent": 15, "fourth": null, "fourth_percent": 0, "nitrogen": 0}, "nominal_atomic_percent": {"Al": 1.68, "Hf": 26.89, "O": 66.39, "Si": 5.04}, "method": "One cell of this glass, which learned potentials quenched from the melt and DFT then relaxed. One cell's values scatter about the glass's. Springs kept the hot anions from pairing. So fast a quench leaves more disorder than a real glass has, and the composition may really crystallise or unmix. VASP then calculated the cells in r²SCAN+rVV10 at one k-point, without spin. A cell counts as relaxed if no force is over 0.15 eV/Å. A learned potential proposes how the ions follow a strain or a field, and directions in which it slides are pinned. That can leave one cell's modulus a fifth too high. The moduli are Voigt's averages, an upper bound. Neighbours are counted within 1.32 times the cation's usual distance to its three nearest anions, and their means are over the cations. The mean bond length averages each kind of bond's median. The formation energy is from the elements' crystals and molecules, whose runs had their own cutoff and k-meshes, with no correction. The electrons' responses are plain r²SCAN's. The spectrum is of independent electrons on a finer mesh, with the empty bands raised by HSE06's shift. Tauc's line is fitted where α is 30,000 to 200,000 per cm, and no gap is given where it ends well below the cells' lowest transitions. The index is at 633 nm, from ε∞ in a finite field, with that spectrum's dispersion.", "check_against_measurements": {"summary": "Against measurements on dense films and bulk glasses of oxides and oxynitrides, this method's mean error, and its root-mean-square error in a change, were: density 1% low and 5% (45 cases); Young's modulus 18% low and 21% (29 cases); index 1% high and 3% (34 cases); dielectric constant κ 3% low and 37% (76 cases); Tauc gap 13% low and 23% (31 cases, and 1 with no value). Over amorphous materials of all sorts, they were 1% high and 2% for 50 bond lengths, and 1% high and 13% for 53 coordination numbers. No formation energy or thermal conductivity was compared.", "properties": {"density": {"bar": "met", "least_change_taken_as_resolved": "12%"}, "Young's modulus": {"bar": "missed, with an error in a change of 21% (23% among films), against a bar of 11% and 64% for predicting no change", "least_change_taken_as_resolved": "26%"}, "refractive index": {"bar": "missed, with an error in a change of 4.1% among films, against a bar of 3.5% and 19% for predicting no change", "least_change_taken_as_resolved": "7%"}, "dielectric constant κ": {"bar": "missed, with an error in a change of 37% (45% among films), against a bar of 15% and 90% for predicting no change", "least_change_taken_as_resolved": "57%"}, "Tauc gap": {"bar": "missed, with an error in a change of 23%, against a bar of 9% and 39% for predicting no change", "least_change_taken_as_resolved": "26%"}, "mean bond length": {"bar": "missed, with an error in a change of 2.7% among films, against a bar of 2% and 22% for predicting no change", "least_change_taken_as_resolved": "4%"}, "mean coordination number": {"bar": "missed, with an error in a change of 13% (15% among films), against a bar of 10% and 69% for predicting no change", "least_change_taken_as_resolved": "17%"}}}, "atoms_in_the_cell": {"Al": 2, "Hf": 27, "O": 67, "Si": 5}, "density_g_per_cm3": 8.078, "youngs_modulus_gpa": 121.226, "mean_coordination": 5.941, "mean_bond_length_angstrom": 2.048, "formation_energy_ev_per_atom": -3.555, "static_dielectric_constant": 15.328, "refractive_index": 1.99, "tauc_gap_ev": 5.582, "bulk_modulus_gpa": 123.9, "shear_modulus_gpa": 45.337, "electronic_dielectric_constant": 3.855, "hse06_gap_between_levels_at_gamma_ev": 5.372, "failures": [], "structure_from_the_learned_potential": {"cubic_cell_side_angstrom": 10.792, "positions_angstrom": {"Al": [[3.518, 4.415, 10.174], [10.777, 2.144, 7.766]], "Hf": [[10.398, 0.027, 10.593], [3.476, 2.383, 7.767], [7.322, 9.112, 5.094], [8.487, 5.924, 6.847], [8.989, 9.649, 7.731], [7.275, 0.674, 10.777], [5.43, 10.591, 7.683], [6.655, 2.228, 3.814], [2.656, 1.123, 0.081], [0.504, 4.839, 1.329], [2.557, 5.215, 5.562], [9.98, 7.864, 2.175], [4.234, 8.03, 5.273], [5.631, 5.574, 3.95], [7.622, 6.915, 9.795], [4.619, 6.582, 8.095], [0.577, 5.883, 8.315], [2.185, 10.275, 7.944], [1.38, 2.75, 4.49], [6.338, 3.694, 8.578], [6.683, 3.924, 1.007], [9.971, 2.07, 2.168], [4.86, 9.042, 0.215], [0.591, 8.418, 5.683], [9.379, 3.833, 9.553], [3.715, 0.172, 4.574], [2.388, 7.654, 2.819]], "O": [[8.094, 8.655, 3.148], [2.438, 9.111, 6.211], [3.786, 0.484, 6.614], [8.705, 8.319, 9.058], [6.707, 9.862, 1.161], [4.903, 8.407, 7.201], [8.658, 10.788, 9.441], [5.703, 7.478, 9.756], [5.937, 10.336, 9.613], [5.232, 4.066, 10.489], [10.225, 1.975, 9.426], [7.357, 2.586, 10.046], [2.93, 3.94, 3.703], [9.779, 5.698, 2.629], [9.502, 9.825, 5.386], [7.251, 10.329, 6.933], [5.039, 4.256, 2.309], [5.588, 1.971, 7.808], [8.143, 7.546, 0.934], [6.622, 5.915, 7.973], [4.385, 4.347, 8.192], [8.426, 5.476, 4.921], [3.365, 2.256, 1.603], [10.516, 6.842, 6.645], [6.159, 3.863, 4.799], [0.378, 4.838, 10.166], [3.03, 7.967, 0.83], [1.539, 1.39, 7.522], [7.721, 4.997, 10.428], [3.637, 0.596, 8.989], [9.646, 1.251, 6.706], [0.723, 1.213, 1.053], [7.229, 5.319, 2.59], [2.677, 4.649, 1.078], [8.938, 0.685, 1.162], [9.298, 5.902, 8.741], [6.17, 7.465, 4.582], [5.412, 9.802, 5.181], [3.327, 6.136, 9.777], [3.866, 6.466, 3.484], [2.855, 3.213, 6.068], [2.376, 6.025, 7.396], [0.421, 8.523, 3.614], [3.849, 10.57, 0.838], [6.754, 2.061, 1.749], [9.572, 3.583, 0.886], [2.006, 7.086, 4.866], [10.314, 1.474, 4.157], [1.025, 7.392, 9.603], [8.129, 3.884, 7.733], [0.003, 3.916, 7.842], [8.098, 7.922, 6.501], [5.626, 7.808, 1.78], [0.908, 6.782, 1.69], [7.833, 0.751, 4.606], [0.242, 9.543, 7.49], [1.404, 10.541, 9.822], [3.33, 8.651, 9.215], [0.718, 3.323, 2.643], [4.908, 1.464, 3.832], [4.527, 6.054, 5.943], [10.412, 9.153, 0.859], [8.605, 3.296, 3.359], [1.947, 0.869, 4.476], [2.753, 2.905, 9.669], [0.746, 4.463, 5.255], [3.402, 9.16, 3.638]], "Si": [[3.487, 3.717, 2.2], [7.097, 8.43, 1.846], [2.518, 7.556, 10.116], [8.604, 4.922, 3.429], [9.368, 0.689, 5.219]]}}, "structure_relaxed_by_dft": {"cubic_cell_side_angstrom": 10.775, "positions_angstrom": {"Al": [[3.514, 4.406, 10.151], [10.756, 2.147, 7.753]], "Hf": [[10.388, 0.027, 10.567], [3.47, 2.381, 7.756], [7.301, 9.101, 5.091], [8.475, 5.913, 6.837], [8.97, 9.627, 7.716], [7.266, 0.668, 10.763], [5.416, 10.586, 7.677], [6.639, 2.225, 3.813], [2.654, 1.114, 0.079], [0.509, 4.823, 1.33], [2.565, 5.216, 5.538], [9.968, 7.844, 2.162], [4.227, 8.019, 5.257], [5.63, 5.569, 3.947], [7.608, 6.899, 9.768], [4.595, 6.589, 8.086], [0.58, 5.881, 8.3], [2.178, 10.258, 7.915], [1.371, 2.747, 4.498], [6.33, 3.704, 8.574], [6.687, 3.9, 1.005], [9.96, 2.055, 2.165], [4.87, 9.019, 0.22], [0.591, 8.408, 5.664], [9.367, 3.832, 9.544], [3.701, 0.163, 4.563], [2.381, 7.637, 2.81]], "O": [[8.095, 8.628, 3.152], [2.444, 9.124, 6.166], [3.777, 0.496, 6.604], [8.7, 8.313, 9.07], [6.718, 9.817, 1.151], [4.894, 8.407, 7.184], [8.649, 0.002, 9.417], [5.685, 7.46, 9.748], [5.922, 10.33, 9.605], [5.219, 4.032, 10.478], [10.219, 1.977, 9.417], [7.356, 2.581, 10.037], [2.932, 3.928, 3.707], [9.775, 5.681, 2.631], [9.487, 9.801, 5.377], [7.235, 10.316, 6.926], [5.047, 4.238, 2.311], [5.578, 1.976, 7.808], [8.14, 7.504, 0.934], [6.609, 5.916, 7.958], [4.368, 4.353, 8.199], [8.382, 5.486, 4.903], [3.364, 2.249, 1.595], [10.494, 6.834, 6.627], [6.143, 3.855, 4.804], [0.369, 4.845, 10.151], [3.033, 7.962, 0.831], [1.53, 1.393, 7.5], [7.692, 4.974, 10.38], [3.629, 0.594, 8.969], [9.622, 1.239, 6.708], [0.728, 1.212, 1.042], [7.222, 5.313, 2.571], [2.679, 4.643, 1.083], [8.929, 0.678, 1.156], [9.286, 5.902, 8.727], [6.161, 7.464, 4.567], [5.395, 9.799, 5.167], [3.306, 6.125, 9.77], [3.848, 6.438, 3.497], [2.839, 3.219, 6.065], [2.383, 6.054, 7.378], [0.427, 8.514, 3.597], [3.849, 10.544, 0.835], [6.735, 2.033, 1.748], [9.543, 3.577, 0.894], [2.009, 7.088, 4.859], [10.283, 1.476, 4.157], [1.012, 7.392, 9.588], [8.121, 3.886, 7.717], [0.005, 3.92, 7.824], [8.076, 7.914, 6.506], [5.618, 7.773, 1.793], [0.91, 6.766, 1.67], [7.805, 0.732, 4.599], [0.246, 9.526, 7.465], [1.41, 10.512, 9.797], [3.331, 8.624, 9.185], [0.723, 3.308, 2.642], [4.884, 1.479, 3.838], [4.531, 6.042, 5.936], [10.407, 9.136, 0.855], [8.581, 3.285, 3.355], [1.932, 0.862, 4.471], [2.734, 2.899, 9.653], [0.741, 4.477, 5.243], [3.407, 9.138, 3.614]], "Si": [[3.492, 3.706, 2.201], [7.097, 8.389, 1.853], [2.505, 7.55, 10.106], [8.588, 4.914, 3.421], [9.344, 0.683, 5.215]]}}, "run_times": ["melt and quench on the learned potential PET-MAD-S 1.6 (with VASP's single points, to correct its pressure), 6 runs (101 to 102 atoms): 6,762 to 8,358 s each on 4 vCPUs (AMD EPYC).", "r²SCAN+rVV10 relaxation in VASP, 6 runs (101 to 102 atoms): 305 to 486 s each on 16 vCPUs (AMD EPYC, Intel Xeon).", "r²SCAN response to a field in VASP, 4 runs (101 atoms): 855 to 2,008 s each on 16 vCPUs (AMD EPYC, Intel Xeon).", "r²SCAN+rVV10 force constants in VASP, 4 runs (101 atoms): 581 to 911 s each on 16 vCPUs (AMD EPYC).", "r²SCAN+rVV10 elastic constants in VASP, 6 runs (101 to 102 atoms): 770 to 1,486 s each on 16 vCPUs (AMD EPYC, Intel Xeon).", "HSE06 levels in VASP, 4 runs (101 atoms): 172 to 290 s each on 16 vCPUs (AMD EPYC, Intel Xeon).", "r²SCAN optical spectrum in VASP, 4 runs (101 atoms): 489 to 1,071 s each on 16 vCPUs (AMD EPYC, Intel Xeon)."]}